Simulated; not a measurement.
{"formula": "AgBiCr2O8", "space_group": "I-4", "property": "band gap under pressure", "method": {"name": "r²SCAN, from cells of slightly less and more volume with the shape and atoms relaxed, at 0 K", "program": "dft", "known_error": "In our tests of r²SCAN on nine mostly stiff crystals without moments, the gap's dE/d ln V was on average 1.0 eV from the measured one and its dE/dP 7 meV per GPa, though a soft crystal's error per GPa can be many times that."}, "notes": ["The slopes leave out spin–orbit coupling, which can change them.", "The remaining notes are on the crystal's structure and ground state.", "The gap in r²SCAN is typically 20 to 30% too narrow, by our tests.", "With spin–orbit coupling a gap in r²SCAN is usually too narrow, so it needn't be nearer the real one than the gap without."], "caution": "Some of these results are doubtful; see the notes after them.", "structure": {"cell": {"a": 5.069, "c": 11.626}, "sites": [["Ag", "2a", 0, 0, 0], ["Bi", "2c", 0, 0.5, 0.25], ["Cr", "2b", 0, 0, 0.5], ["Cr", "2d", 0, 0.5, 0.75], ["O", "8g", 0.1232, 0.2398, 0.4201], ["O", "8g", 0.1295, 0.7435, 0.8259]], "relaxed_in": "r²SCAN", "starting_structure": "a measured one from the Crystallography Open Database"}, "values": {"gap_slope_with_pressure_meV_per_GPa": -13.4, "gap_slope_with_log_volume_eV": 1.31, "least_direct_gap_slope_with_log_volume_eV": 1.26, "hydrostatic_bulk_modulus_GPa": 97.6}, "ground_state": {"method": "r²SCAN", "program": "dft", "energy_above_hull_meV_per_atom": 0, "band_gap_eV": 1.56, "band_gap_with_spin_orbit_eV": 1.35, "magnetic_order": "none"}, "notes_on_the_results": {"notes": ["With 2% less and more volume (steps of 0.02 in ln V), and the shape and atoms relaxed, the pressure changes by +2.05 and −1.85 GPa, which is a bulk modulus of 97.6 GPa. Each 1% of volume changes a by 0.30% and c by 0.40%.", "The r²SCAN gap changes by −26 meV when squeezed and by +26 meV when stretched, so dE/d ln V is 1.31 eV and dE/dP is −13.4 meV per GPa.", "The least direct gap changes by −25 meV when squeezed and by +25 meV when stretched, so its dE/d ln V is 1.26 eV and its dE/dP is −12.9 meV per GPa.", "Its elastic constants didn't settle whether the structure is mechanically stable, and these results are for it with its symmetry kept."]}, "run_times": {"this_property": ["r²SCAN relaxation in a fixed cell, 5 runs (12 atoms, 256 k-points): from 10 s (1 step) to 13 s (3 steps) on 16 vCPUs (AMD EPYC), summing to 58 s.", "r²SCAN single point with band energies, 3 runs (12 atoms, 75 k-points, bands at 27 k-points): 10 s each on 4 vCPUs (AMD EPYC), summing to 30 s.", "Together these used 17 vCPU-minutes."]}}